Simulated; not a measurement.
{"material": "amorphous Ge₂Nb₂O₉ on monolayer WSe₂", "family": "amorphous insulators on monolayer channels", "design": {"channel": "WSe2", "host": "Ge", "guest": "Nb", "share": 0.5, "nitrogen": 0}, "what": "one periodic stack of amorphous Ge₂Nb₂O₉ and monolayer WSe₂, with two interfaces", "formula": "Nb20W12Ge20H8O94Se24", "method": "A stack is periodic, with one perfect trigonal prismatic sheet of 12 formula units between the two faces of a film of the insulator. The film was melted and quenched alone by the learned potential PET-MAD, with every mass set to 25 u, and four hydrogens on each face, which extra anions balance (two H₂O in an oxide). Restraints kept it within 21 Å, the anions apart, and each hydrogen on an anion near its face. That potential, with D3's dispersion, laid the sheet on the film and set the stack's height. Then r²SCAN+rVV10 relaxed its atoms for up to about eight steps at Γ, and r²SCAN at one other k-point lined up the sheet and the film's middle by the potentials at their atoms. The insulator's edges are medians over 6 cells of the glass alone, which PET-MAD quenched and r²SCAN relaxed. They are from PBE0 with 1/ε∞ of exact exchange, in one snapshot of PET-MAD's zero-point and 300 K vibrations. The sheet is cut from the 2H crystal, as r²SCAN+rVV10 relaxes that. Its edges are the free sheet's in HSE06, each moved as spin–orbit coupling moves r²SCAN's. The code is our DFT code, but for the crystal, the spin–orbit shifts and the glass's ε∞, which are VASP's.", "check_against_measurements": {"summary": "This method failed its check, against 20 barriers for holes by photoemission on MoS₂ and WS₂ of one or more layers. A change of insulator was 1.31 eV off (root mean square), where 0.5 was allowed and predicting no change gives 1.28. The values were 1.0 eV off, and the worst, one each of TiO₂ and ZnO, 2.5 eV. Three changes of channel on silica were 0.95 eV off, against 0.57. Six conduction edges by internal photoemission were from 0.4 eV too low to 1.4 eV too high. These figures are from before hydrogen was tethered to the anions in the melt. The channel's gap, which the barrier for electrons subtracts, is unchecked, as are the density, the permittivity and the bonds.", "properties": {}}, "caveats": ["The barriers rest on the dipoles of the film's faces, which the potential and the assumed amount of hydrogen set, and the standard errors leave that out. The potential feels no long-range field, and nothing keeps a film unpolarised. So a stack's barriers are for the film's middle, between faces whose own can differ by 2 eV. An insulator that is grown on a sheet may meet it quite differently, and its screening of the sheet's gap isn't included.", "A stack has a gap if r²SCAN gives it over 0.3 eV at its one k-point. The others are averaged in, and the mean is unsound if they are the majority.", "By our own rule, a cell is partly crystallised if its cations' strongest Bragg peak is over half a perfect crystal's. Glassy ones have 0.15 to 0.4 of it, and some lie between.", "The hybrid's gaps of these glasses can miss those of real films by about 2 eV either way. Silica's is 9.9 eV against a measured 8.9 (Afanas'ev and Stesmans, 2000).", "The quick quench leaves defects in some films, such as molecules of water, or silicon with under four anions."], "this_stack": {"electron_barrier_ev": -0.356, "hole_barrier_ev": 4.822, "r2scan_gap_at_one_k_point_ev": 0.896}, "mean_of_all_stacks": {"electron_barrier_ev": -0.117, "hole_barrier_ev": 4.583, "percent_with_a_gap": 100.0}, "partly_crystallised": false, "strongest_bragg_peak_of_the_cations": 0.184, "closest_pair_across_without_hydrogen": {"atoms": "Se–O", "angstrom": 3.04}, "hydrogens_on_no_anion": 0, "oxygens_with_two_or_more_hydrogens": 1, "quench_ps": 15.6, "structure_from_learned_potential": {"lattice_angstrom": [[11.424, 0.0, 0.0], [-5.712, 9.894, 0.0], [0.0, 0.0, 27.867]], "sites_fractional": [["W", 0.1815, 0.6754, 0.054], ["Se", 0.8476, 0.3417, 0.995], ["Se", 0.847, 0.3429, 0.1146], ["W", 0.3482, 0.0087, 0.0544], ["Se", 0.0144, 0.6756, 0.9945], ["Se", 0.0156, 0.6763, 0.1134], ["W", 0.1809, 0.1763, 0.055], ["Se", 0.847, 0.8423, 0.9954], ["Se", 0.8483, 0.8413, 0.1147], ["W", 0.3475, 0.5089, 0.0551], ["Se", 0.0126, 0.1741, 0.996], ["Se", 0.0142, 0.1757, 0.115], ["W", 0.514, 0.8419, 0.0548], ["Se", 0.1807, 0.507, 0.9949], ["Se", 0.1804, 0.5094, 0.1145], ["W", 0.5145, 0.3426, 0.055], ["Se", 0.1816, 0.0103, 0.995], ["Se", 0.1814, 0.009, 0.1139], ["W", 0.6805, 0.6756, 0.055], ["Se", 0.3485, 0.3428, 0.9959], ["Se", 0.3477, 0.3423, 0.1149], ["W", 0.8467, 0.0082, 0.0555], ["Se", 0.5139, 0.6748, 0.9951], ["Se", 0.5139, 0.6756, 0.1148], ["W", 0.6808, 0.1751, 0.0549], ["Se", 0.3482, 0.8423, 0.9944], ["Se", 0.3469, 0.8418, 0.1142], ["W", 0.848, 0.5091, 0.0545], ["Se", 0.5149, 0.1761, 0.9951], ["Se", 0.5138, 0.1752, 0.1145], ["W", 0.0146, 0.8423, 0.0543], ["Se", 0.6812, 0.5092, 0.9953], ["Se", 0.6812, 0.509, 0.114], ["W", 0.0136, 0.3417, 0.0551], ["Se", 0.6813, 0.0086, 0.9952], ["Se", 0.6797, 0.0085, 0.1149], ["O", 0.1075, 0.0666, 0.407], ["Nb", 0.9919, 0.9508, 0.7495], ["O", 0.9059, 0.7075, 0.5198], ["O", 0.5799, 0.2704, 0.6365], ["Nb", 0.1004, 0.3263, 0.4956], ["Nb", 0.5255, 0.0247, 0.5526], ["O", 0.1991, 0.263, 0.8076], ["O", 0.6301, 0.5505, 0.3953], ["O", 0.2013, 0.4286, 0.326], ["O", 0.8005, 0.729, 0.7228], ["O", 0.0332, 0.4491, 0.481], ["O", 0.3762, 0.0829, 0.5624], ["O", 0.6063, 0.6376, 0.8022], ["O", 0.9266, 0.9507, 0.4894], ["O", 0.1765, 0.0306, 0.7626], ["O", 0.4562, 0.1695, 0.7428], ["O", 0.2332, 0.6112, 0.619], ["O", 0.388, 0.8617, 0.5832], ["Nb", 0.9313, 0.9666, 0.6204], ["O", 0.4801, 0.3829, 0.7926], ["O", 0.4003, 0.1387, 0.3991], ["O", 0.8299, 0.3601, 0.2648], ["O", 0.7844, 0.4553, 0.5808], ["Ge", 0.5521, 0.1663, 0.376], ["Nb", 0.7677, 0.3687, 0.6436], ["O", 0.5238, 0.0607, 0.326], ["Ge", 0.7828, 0.4981, 0.85], ["Nb", 0.3216, 0.6089, 0.3472], ["O", 0.5237, 0.7694, 0.6535], ["Ge", 0.9966, 0.4257, 0.829], ["O", 0.599, 0.3702, 0.2233], ["O", 0.0982, 0.9806, 0.5893], ["O", 0.3417, 0.0478, 0.6603], ["Nb", 0.4731, 0.5319, 0.5136], ["Nb", 0.9773, 0.7292, 0.6784], ["O", 0.592, 0.055, 0.6267], ["O", 0.7143, 0.9459, 0.464], ["O", 0.9742, 0.317, 0.7822], ["Ge", 0.6247, 0.9415, 0.6602], ["O", 0.5162, 0.6529, 0.3352], ["O", 0.769, 0.5158, 0.7861], ["O", 0.6312, 0.4705, 0.8765], ["Ge", 0.8015, 0.7159, 0.5628], ["Nb", 0.6677, 0.3963, 0.5267], ["O", 0.0764, 0.3538, 0.6809], ["O", 0.6503, 0.1427, 0.419], ["O", 0.9378, 0.8484, 0.8069], ["Nb", 0.6693, 0.5755, 0.7502], ["O", 0.6779, 0.0119, 0.5469], ["O", 0.7884, 0.9668, 0.6598], ["O", 0.1236, 0.3636, 0.5665], ["Ge", 0.2213, 0.7437, 0.5945], ["Ge", 0.3949, 0.6317, 0.6246], ["Ge", 0.5942, 0.9824, 0.4445], ["O", 0.899, 0.8856, 0.2901], ["O", 0.0618, 0.7477, 0.304], ["O", 0.3801, 0.4787, 0.8728], ["Ge", 0.5372, 0.9151, 0.3298], ["O", 0.862, 0.5765, 0.2051], ["O", 0.1843, 0.8684, 0.8464], ["O", 0.8671, 0.7527, 0.6218], ["O", 0.7581, 0.5543, 0.2988], ["O", 0.3569, 0.2934, 0.6214], ["O", 0.5364, 0.871, 0.3927], ["O", 0.7782, 0.4506, 0.4714], ["O", 0.2786, 0.2795, 0.7206], ["O", 0.6922, 0.9567, 0.3031], ["O", 0.2789, 0.2502, 0.3551], ["O", 0.5617, 0.986, 0.7115], ["O", 0.1821, 0.2304, 0.9086], ["O", 0.6217, 0.2189, 0.5337], ["Ge", 0.8229, 0.0114, 0.5172], ["O", 0.167, 0.9456, 0.4854], ["O", 0.1209, 0.7626, 0.6384], ["O", 0.9756, 0.096, 0.7504], ["O", 0.5736, 0.662, 0.4684], ["O", 0.4977, 0.3758, 0.5058], ["Ge", 0.2427, 0.0752, 0.37], ["Ge", 0.0538, 0.8889, 0.2834], ["O", 0.2003, 0.8988, 0.3836], ["Nb", 0.0778, 0.7248, 0.3711], ["O", 0.7588, 0.8423, 0.379], ["O", 0.3005, 0.4644, 0.493], ["O", 0.4553, 0.6161, 0.5695], ["O", 0.9534, 0.122, 0.3406], ["Nb", 0.5354, 0.1299, 0.6897], ["O", 0.9085, 0.4874, 0.3872], ["Nb", 0.2797, 0.1024, 0.609], ["O", 0.3462, 0.1277, 0.8399], ["Ge", 0.393, 0.3804, 0.676], ["O", 0.1421, 0.7092, 0.5394], ["O", 0.8386, 0.3819, 0.8573], ["O", 0.8664, 0.2892, 0.6198], ["O", 0.7883, 0.8629, 0.564], ["O", 0.1688, 0.1996, 0.4978], ["O", 0.0643, 0.5928, 0.8107], ["O", 0.0492, 0.682, 0.4487], ["O", 0.9235, 0.0986, 0.5776], ["O", 0.381, 0.6057, 0.4076], ["O", 0.6537, 0.5668, 0.5518], ["O", 0.1777, 0.6347, 0.3692], ["Ge", 0.2111, 0.3437, 0.8627], ["O", 0.6491, 0.3297, 0.3555], ["Nb", 0.588, 0.6943, 0.3973], ["Nb", 0.3332, 0.1957, 0.7808], ["O", 0.0085, 0.9179, 0.6812], ["O", 0.4728, 0.9573, 0.4878], ["Nb", 0.1263, 0.2628, 0.3628], ["O", 0.8999, 0.7023, 0.3787], ["O", 0.071, 0.144, 0.6449], ["O", 0.1117, 0.3181, 0.4215], ["O", 0.011, 0.9721, 0.8944], ["O", 0.0444, 0.7566, 0.7408], ["O", 0.1022, 0.4088, 0.8711], ["O", 0.8582, 0.5395, 0.6767], ["Ge", 0.0727, 0.7785, 0.5019], ["O", 0.241, 0.491, 0.7628], ["O", 0.5612, 0.4647, 0.6984], ["O", 0.187, 0.0338, 0.3085], ["Nb", 0.1242, 0.3299, 0.7456], ["Ge", 0.516, 0.4938, 0.8408], ["Ge", 0.9409, 0.5005, 0.4493], ["O", 0.3571, 0.5068, 0.6661], ["O", 0.9219, 0.1854, 0.4963], ["Nb", 0.7574, 0.522, 0.3641], ["Nb", 0.0232, 0.2706, 0.6194], ["O", 0.0625, 0.8712, 0.2209], ["O", 0.3898, 0.7766, 0.3088], ["Ge", 0.761, 0.4609, 0.2484], ["Ge", 0.8294, 0.9522, 0.33], ["O", 0.9124, 0.6558, 0.8684], ["Nb", 0.041, 0.7472, 0.8163], ["O", 0.7171, 0.2641, 0.7031], ["Ge", 0.0909, 0.0428, 0.4706], ["H", 0.9333, 0.662, 0.2174], ["H", 0.535, 0.3044, 0.2454], ["H", 0.7746, 0.2919, 0.2879], ["H", 0.0135, 0.9072, 0.2041], ["H", 0.29, 0.0294, 0.8478], ["H", 0.0672, 0.9317, 0.8984], ["H", 0.9666, 0.9346, 0.8637], ["H", 0.1158, 0.136, 0.8995]]}, "structure_after_r2scan": {"lattice_angstrom": [[11.424, 0.0, 0.0], [-5.712, 9.894, 0.0], [0.0, 0.0, 27.867]], "sites_fractional": [["W", 0.1883, 0.7045, 0.0549], ["Se", 0.8543, 0.371, 0.9954], ["Se", 0.8537, 0.3707, 0.1152], ["W", 0.3546, 0.0373, 0.0551], ["Se", 0.0211, 0.7044, 0.995], ["Se", 0.0222, 0.705, 0.1144], ["W", 0.1878, 0.2053, 0.0554], ["Se", 0.8524, 0.8701, 0.9962], ["Se", 0.855, 0.8709, 0.1158], ["W", 0.3545, 0.5377, 0.0559], ["Se", 0.0196, 0.2036, 0.9959], ["Se", 0.0212, 0.2048, 0.1157], ["W", 0.521, 0.871, 0.0556], ["Se", 0.188, 0.5368, 0.9954], ["Se", 0.1872, 0.538, 0.1154], ["W", 0.5215, 0.3713, 0.0558], ["Se", 0.1881, 0.0384, 0.9956], ["Se", 0.1879, 0.0381, 0.1149], ["W", 0.6874, 0.7038, 0.0561], ["Se", 0.3557, 0.3721, 0.9961], ["Se", 0.3545, 0.371, 0.1158], ["W", 0.854, 0.0376, 0.056], ["Se", 0.5212, 0.7039, 0.9959], ["Se", 0.5207, 0.7045, 0.1158], ["W", 0.6875, 0.2041, 0.0553], ["Se", 0.3551, 0.8711, 0.9951], ["Se", 0.3539, 0.8707, 0.1152], ["W", 0.8545, 0.5379, 0.0554], ["Se", 0.5212, 0.205, 0.9954], ["Se", 0.5204, 0.2032, 0.1152], ["W", 0.0209, 0.871, 0.0551], ["Se", 0.6876, 0.5381, 0.9958], ["Se", 0.6885, 0.5375, 0.1157], ["W", 0.0207, 0.3709, 0.0555], ["Se", 0.688, 0.0374, 0.9956], ["Se", 0.6871, 0.0379, 0.1156], ["O", 0.104, 0.0582, 0.4079], ["Nb", 0.9935, 0.9512, 0.749], ["O", 0.8936, 0.6947, 0.5196], ["O", 0.5762, 0.2616, 0.637], ["Nb", 0.0945, 0.3171, 0.4946], ["Nb", 0.519, 0.017, 0.5525], ["O", 0.2016, 0.265, 0.806], ["O", 0.626, 0.5445, 0.3915], ["O", 0.203, 0.4204, 0.3266], ["O", 0.798, 0.7148, 0.7207], ["O", 0.0279, 0.4401, 0.4798], ["O", 0.3674, 0.0745, 0.5631], ["O", 0.609, 0.6357, 0.802], ["O", 0.9209, 0.9414, 0.4899], ["O", 0.1778, 0.0294, 0.7609], ["O", 0.4551, 0.1683, 0.742], ["O", 0.2303, 0.6073, 0.6207], ["O", 0.3796, 0.8536, 0.5824], ["Nb", 0.9277, 0.9566, 0.6197], ["O", 0.4808, 0.3832, 0.7917], ["O", 0.3966, 0.1212, 0.3994], ["O", 0.8441, 0.3474, 0.2746], ["O", 0.7764, 0.4451, 0.5809], ["Ge", 0.5509, 0.1566, 0.3764], ["Nb", 0.7656, 0.3585, 0.6436], ["O", 0.5291, 0.0552, 0.3258], ["Ge", 0.7802, 0.4931, 0.8502], ["Nb", 0.3187, 0.6014, 0.348], ["O", 0.5282, 0.7656, 0.6503], ["Ge", 0.9956, 0.4229, 0.8289], ["O", 0.6289, 0.3568, 0.219], ["O", 0.0891, 0.9654, 0.5879], ["O", 0.3345, 0.0417, 0.6605], ["Nb", 0.4661, 0.5224, 0.513], ["Nb", 0.9706, 0.7205, 0.68], ["O", 0.5862, 0.0478, 0.6257], ["O", 0.7075, 0.9333, 0.4647], ["O", 0.977, 0.3185, 0.7807], ["Ge", 0.6235, 0.9376, 0.6591], ["O", 0.5159, 0.6558, 0.3351], ["O", 0.766, 0.509, 0.7859], ["O", 0.6282, 0.465, 0.8762], ["Ge", 0.7919, 0.7043, 0.5635], ["Nb", 0.661, 0.388, 0.5266], ["O", 0.0795, 0.3465, 0.6786], ["O", 0.6493, 0.1338, 0.4196], ["O", 0.9374, 0.8475, 0.8054], ["Nb", 0.6645, 0.5663, 0.7503], ["O", 0.6722, 0.0045, 0.5469], ["O", 0.7884, 0.965, 0.6601], ["O", 0.1199, 0.358, 0.5652], ["Ge", 0.2135, 0.7367, 0.5955], ["Ge", 0.3925, 0.6278, 0.6238], ["Ge", 0.5898, 0.9729, 0.445], ["O", 0.8968, 0.8733, 0.291], ["O", 0.0618, 0.7407, 0.3048], ["O", 0.3787, 0.4817, 0.8701], ["Ge", 0.5354, 0.9053, 0.3296], ["O", 0.9021, 0.559, 0.2084], ["O", 0.1826, 0.8671, 0.8461], ["O", 0.8609, 0.7437, 0.6218], ["O", 0.7646, 0.5421, 0.2959], ["O", 0.3551, 0.2876, 0.6197], ["O", 0.5321, 0.863, 0.393], ["O", 0.7717, 0.4397, 0.4714], ["O", 0.2783, 0.2761, 0.7192], ["O", 0.6911, 0.9467, 0.3035], ["O", 0.2791, 0.2414, 0.3574], ["O", 0.5567, 0.9783, 0.7103], ["O", 0.1934, 0.2278, 0.9067], ["O", 0.6123, 0.2099, 0.534], ["Ge", 0.8173, 0.0027, 0.5176], ["O", 0.1597, 0.9346, 0.487], ["O", 0.1173, 0.7597, 0.6398], ["O", 0.9775, 0.0964, 0.7499], ["O", 0.5714, 0.6519, 0.4684], ["O", 0.4909, 0.3669, 0.5055], ["Ge", 0.239, 0.065, 0.3711], ["Ge", 0.0535, 0.8816, 0.283], ["O", 0.1905, 0.888, 0.3859], ["Nb", 0.0731, 0.7145, 0.3713], ["O", 0.7591, 0.8368, 0.3802], ["O", 0.2952, 0.4541, 0.491], ["O", 0.4449, 0.6091, 0.5675], ["O", 0.9546, 0.1126, 0.3399], ["Nb", 0.5305, 0.1236, 0.6898], ["O", 0.9054, 0.4793, 0.3867], ["Nb", 0.2699, 0.0935, 0.6094], ["O", 0.3429, 0.1259, 0.8389], ["Ge", 0.3932, 0.375, 0.6744], ["O", 0.1284, 0.6958, 0.5414], ["O", 0.8365, 0.3771, 0.8561], ["O", 0.8641, 0.2793, 0.6193], ["O", 0.7824, 0.8539, 0.5644], ["O", 0.1623, 0.19, 0.4984], ["O", 0.0642, 0.5904, 0.8112], ["O", 0.0407, 0.6723, 0.4498], ["O", 0.9197, 0.0897, 0.5771], ["O", 0.3796, 0.5951, 0.4077], ["O", 0.6432, 0.5554, 0.5538], ["O", 0.1755, 0.6256, 0.3714], ["Ge", 0.2115, 0.3415, 0.8629], ["O", 0.6421, 0.3215, 0.3574], ["Nb", 0.5868, 0.6874, 0.3975], ["Nb", 0.3323, 0.1959, 0.7806], ["O", 0.0021, 0.9109, 0.6808], ["O", 0.4671, 0.9489, 0.4877], ["Nb", 0.1257, 0.2539, 0.3625], ["O", 0.8946, 0.6919, 0.378], ["O", 0.0745, 0.1359, 0.642], ["O", 0.106, 0.3069, 0.4212], ["O", 0.0017, 0.9761, 0.8942], ["O", 0.0422, 0.7519, 0.741], ["O", 0.0994, 0.4021, 0.8705], ["O", 0.8599, 0.5298, 0.6758], ["Ge", 0.0622, 0.7673, 0.5031], ["O", 0.2429, 0.4929, 0.7599], ["O", 0.5603, 0.4552, 0.6974], ["O", 0.1848, 0.0257, 0.3097], ["Nb", 0.1269, 0.3302, 0.7448], ["Ge", 0.5164, 0.4934, 0.841], ["Ge", 0.9342, 0.4915, 0.4488], ["O", 0.3605, 0.5043, 0.6654], ["O", 0.9155, 0.1762, 0.4958], ["Nb", 0.7544, 0.5131, 0.3612], ["Nb", 0.0222, 0.2625, 0.6181], ["O", 0.0681, 0.8614, 0.2217], ["O", 0.384, 0.77, 0.3097], ["Ge", 0.784, 0.4466, 0.2482], ["Ge", 0.8289, 0.9429, 0.3302], ["O", 0.9082, 0.6527, 0.8674], ["Nb", 0.0397, 0.7446, 0.8168], ["O", 0.7154, 0.2544, 0.7025], ["Ge", 0.0853, 0.0328, 0.4712], ["H", 0.954, 0.6525, 0.2185], ["H", 0.566, 0.2733, 0.2346], ["H", 0.7735, 0.2629, 0.2874], ["H", 0.0443, 0.9153, 0.2014], ["H", 0.2861, 0.0292, 0.849], ["H", 0.0414, 0.9245, 0.9062], ["H", 0.9618, 0.9339, 0.8636], ["H", 0.1182, 0.1349, 0.8995]]}, "definitions": "The barrier for holes is the channel's valence edge less the insulator's, and that for electrons is the insulator's conduction edge less the channel's. By our own rule, the glass's valence edge passes over one filled level for every 20 anions, which in oxides usually puts it 0.2 to 0.7 eV under the highest, and with nitrogen can put it further. Its conduction edge passes over up to as many empty levels that are spread over fewer than ten atoms.", "run_times": ["r²SCAN and HSE06 on the channel in our DFT code, 2 runs (3 to 12 atoms): 24 to 45 s each on 16 vCPUs (AMD EPYC, Intel Xeon).", "melt, quench and vibrations of the glass with PET-MAD, 6 runs (104 atoms): 2,745 to 3,048 s each on 4 vCPUs (AMD EPYC).", "r²SCAN relaxation of the glass in our DFT code, 6 runs (104 atoms): 294 to 513 s each on 16 vCPUs (AMD EPYC, Intel Xeon).", "levels of the glass in our DFT code, once with HSE06 and twice with dielectric-dependent PBE0, 6 runs (104 atoms): 344 to 801 s each on 16 vCPUs (AMD EPYC).", "melt and quench of the film with PET-MAD, 16 runs (142 atoms): 1,594 to 2,829 s each on 4 vCPUs (AMD EPYC).", "relaxation of the sheet on the film with PET-MAD and D3, 16 runs (178 atoms): 374 to 733 s each on 4 vCPUs (AMD EPYC).", "r²SCAN+rVV10 relaxation of the stack in our DFT code, 16 runs (178 atoms): 95 to 278 s each on 16 vCPUs (AMD EPYC, Intel Xeon)."]}